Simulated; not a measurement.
{"formula": "Cu14AuGa", "space_group": "Amm2", "property": "orbital make-up of the electronic states", "method": {"name": "r²SCAN, with Löwdin's projections of the states", "program": "our DFT code", "known_error": "In our tests on 61 crystals, our DFT code and VASP agreed within 0.05 eV on a centre and 1 point on a share nine times in ten, but another choice of orbitals often changes a share by 10 to 60% of itself, and typically moves a centre by 0.1 eV, or by 0.3 for an early metal's d and 0.7 for a metal's p."}, "notes": ["Our DFT code projects the states on free atoms' orbitals, made orthogonal by Löwdin's method, and our own script averages over energy, so counts and shares are approximate.", "A shell's centre is the mean energy of the middle 80% of its filled states, over all its element's atoms, and its marks are the means around their 10% and 90% points. Its count includes its share of the bonds, so a formally empty shell has one too.", "Energies are from the Fermi level, and states are counted down to −12 eV, or −17 for Ga 4s and Ga 4p. A shell may have gaps between its marks, so its centre is a mean and needn't be a level. Weight in a distant band can pull a mark far out, and the centre too.", "Densities of states are of both spins, and are converged to about 5%, except beside narrow peaks and in dips. Those at the Fermi level are averaged over about 0.1 eV, so beside a steep edge they take in its tail.", "These states are calculated without spin–orbit coupling, which would split Au 5d."], "caution": "Some of these results are doubtful; see the notes after them.", "structure": {"cell": {"a": 8.414, "b": 5.156, "c": 8.907}, "sites": [["Cu", "2a", 0, 0, 0], ["Cu", "2a", 0, 0, 0.4989], ["Cu", "4c", 0.2408, 0, 0.6638], ["Cu", "4c", 0.2468, 0, 0.1652], ["Cu", "4d", 0, 0.2481, 0.2487], ["Cu", "4e", 0.5, 0.2497, 0.5829], ["Cu", "8f", 0.2408, 0.247, 0.4179], ["Au", "2b", 0.5, 0, 0.8332], ["Ga", "2b", 0.5, 0, 0.3329]], "relaxed_in": "r²SCAN", "starting_structure": "a calculated one from the Alexandria database"}, "values": {"filled_shells": {"Cu 3d": {"electrons_per_atom": 9.8, "centre_eV": -3.01, "lower_mark_eV": -4.5, "upper_mark_eV": -1.8}, "Au 5d": {"electrons_per_atom": 9.7, "centre_eV": -5.79, "lower_mark_eV": -7.0, "upper_mark_eV": -2.8}, "Ga 4s": {"electrons_per_atom": 1.4, "centre_eV": -7.39, "lower_mark_eV": -10.3, "upper_mark_eV": -1.4}, "Ga 4p": {"electrons_per_atom": 2.9, "centre_eV": -4.42, "lower_mark_eV": -7.7, "upper_mark_eV": -0.6}}, "states_at_the_fermi_level_per_eV_per_atom": 0.3, "mean_states_per_eV_per_atom_in_ranges_from_the_fermi_level": {"−1.5 to 0 eV": 0.35, "−0.3 to 0 eV": 0.29, "0 to 0.3 eV": 0.3, "0 to 1.5 eV": 0.26}, "shares_at_the_fermi_level_percent": {"Cu 3d": 29, "Ga 4p": 10, "Au 5d": 2, "Ga 4s": 1, "the rest": 58}, "states_at_the_fermi_level_per_eV_per_atom_of_its_element": {"Cu 3d": 0.1, "Au 5d": 0.096, "Ga 4s": 0.062, "Ga 4p": 0.48}}, "ground_state": {"method": "r²SCAN", "program": "our DFT code", "energy_above_hull_meV_per_atom": 25, "magnetic_order": "none"}, "notes_on_the_results": {"notes": ["Within 1.5 eV of the Fermi level the density of states, per eV and atom and averaged over about 0.1 eV, is highest (0.54) at the lower end of that range. Within 1.5 eV of the Fermi level it is lowest (0.23) at +0.65 eV.", "The rest of the states lies in shells that aren't named, such as most elements' outer s, or in no orbital, as between the atoms. At the Fermi level it is so large that the named shells are a poor description. Most metals' empty p shells aren't projected on, so their neighbours' counts and shares take in part of that weight."]}, "run_times": {"this_property": ["Our DFT code, r²SCAN single point with density of states (16 atoms, 320 k-points, 1,800-point k-mesh for the density of states): 1.7 min on 16 vCPUs (AMD EPYC)."]}}